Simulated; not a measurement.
{"formula": "Pb2MnTeO6", "space_group": "Fm-3m", "property": "shifts of the vibrations at Γ with pressure", "method": {"name": "harmonic modes at Γ, from force constants by displacements in r²SCAN+U, in cells with 2% less and more volume, with the shape and atoms relaxed, in the same magnetic order", "program": "The DFT code, with our own scripts for the modes and their slopes", "known_error": "We haven't tested a magnet's slopes against measurement, but in 14 insulators without moments, half of 62 measured slopes, all under 10 cm⁻¹ per GPa, were met within 0.4."}, "notes": ["A Grüneisen parameter is −d ln ν/d ln V, and a slope is that times the frequency over the bulk modulus, both at zero pressure and 0 K.", "A line whose frequency is imaginary or zero is given no shift.", "Under 50 cm⁻¹ neither a Grüneisen parameter nor a slope counts as a value, since a small error in the forces can change them much.", "In our tests, two codes' Grüneisen parameters differed by up to 0.15 for lines above 170 cm⁻¹, and mostly by up to 0.4 for those from 90 to 150, and none under 90 was compared. For a line near 90 cm⁻¹ that pressure softens fast, they were −5.9 and −4.4.", "Polar modes are taken at their transverse frequencies.", "The magnetic order lowers the symmetry, and so splits some lines. Their means are given.", "A negative frequency is an imaginary one.", "The vibrations are calculated without spin–orbit coupling, which can shift them with such heavy atoms.", "The remaining notes are on the crystal's structure and ground state.", "In our tests on oxides, the gap in r²SCAN with a U missed measured ones by 0.5 eV on average, and was about as often too wide as too narrow.", "With spin–orbit coupling a gap in r²SCAN+U is usually too narrow, so it needn't be nearer the real one than the gap without.", "r²SCAN+U can choose the wrong magnetic order, or give one to a crystal that really has none."], "caution": "Some of these results are doubtful; see the notes after them.", "structure": {"cell": {"a": 8.099}, "sites": [["Pb", "8c", 0.25, 0.25, 0.25], ["Mn", "4a", 0, 0, 0], ["Te", "4b", 0.5, 0.5, 0.5], ["O", "24e", 0.262, 0, 0]], "relaxed_in": "r²SCAN+U (U = 1.7 eV on Mn)", "starting_structure": "a calculated one from the Open Quantum Materials Database"}, "values": {"highest_mode_slope_cm-1_per_GPa": null, "highest_mode_gruneisen_parameter": null, "least_gruneisen_parameter_of_modes_from_50_cm-1": null, "modes": [{"frequency_cm-1": -144, "symmetry": "T1g", "allowed_in": "neither Raman nor infrared", "gruneisen_parameter": null, "slope_cm-1_per_GPa": null, "kinetic_energy_and_motion": "O 100%"}, {"frequency_cm-1": -79, "symmetry": "T1u", "allowed_in": "infrared", "gruneisen_parameter": null, "slope_cm-1_per_GPa": null, "kinetic_energy_and_motion": "O 43%, Pb 36%, Te 20%"}, {"frequency_cm-1": 11, "symmetry": "T2g", "allowed_in": "Raman", "gruneisen_parameter": null, "slope_cm-1_per_GPa": null, "kinetic_energy_and_motion": "Pb 98%"}, {"frequency_cm-1": 207, "symmetry": "T1u", "allowed_in": "infrared", "gruneisen_parameter": null, "slope_cm-1_per_GPa": null, "kinetic_energy_and_motion": "Mn 78%, O 18%"}, {"frequency_cm-1": 220, "symmetry": "T2u", "allowed_in": "neither Raman nor infrared", "gruneisen_parameter": null, "slope_cm-1_per_GPa": null, "kinetic_energy_and_motion": "O 100%"}, {"frequency_cm-1": 330, "symmetry": "T1u", "allowed_in": "infrared", "gruneisen_parameter": null, "slope_cm-1_per_GPa": null, "kinetic_energy_and_motion": "Te 53%, O 35%"}, {"frequency_cm-1": 335, "symmetry": "T2g", "allowed_in": "Raman", "gruneisen_parameter": null, "slope_cm-1_per_GPa": null, "kinetic_energy_and_motion": "O 98%"}, {"frequency_cm-1": 575, "symmetry": "Eg", "allowed_in": "Raman", "gruneisen_parameter": null, "slope_cm-1_per_GPa": null, "kinetic_energy_and_motion": "O 100%; stretches Te–O"}, {"frequency_cm-1": 644, "symmetry": "T1u", "allowed_in": "infrared", "gruneisen_parameter": null, "slope_cm-1_per_GPa": null, "kinetic_energy_and_motion": "O 91%; stretches Te–O"}, {"frequency_cm-1": 692, "symmetry": "A1g", "allowed_in": "Raman", "gruneisen_parameter": null, "slope_cm-1_per_GPa": null, "kinetic_energy_and_motion": "O 100%; stretches Te–O"}], "bulk_modulus_GPa": 140}, "ground_state": {"method": "r²SCAN+U", "program": "dft", "energy_above_hull_meV_per_atom": 27, "magnetic_order": "antiferromagnetic"}, "notes_on_the_results": {"notes": ["The line at 11 cm⁻¹ would turn imaginary within the range of volume, so its slope holds only close to the relaxed crystal.", "An imaginary frequency means that in r²SCAN+U the crystal would distort along that vibration. Moving the atoms along the vibration at 144i cm⁻¹ would lower the space group to I4/m, R-3 or C2/m, or further, depending on how its components are combined.", "No shift counts as a value, since the structure is unstable as calculated.", "Its harmonic spectrum, by frozen waves, has a mode of 144i cm⁻¹ at Γ, so the crystal may distort at 0 K, and all of this is for the undistorted structure."]}, "run_times": {"this_property": ["r²SCAN+U relaxation in a fixed cell, 5 runs (20 atoms, 150 k-points, spin-polarised): from 9 s (1 step) to 18 s (3 steps) on 16 vCPUs (AMD EPYC), summing to 67 s.", "r²SCAN+U finite-difference Γ-point phonons with their ground state, 3 runs (20 atoms, 64 k-points, spin-polarised): 82 s to 2.4 min each on 16 vCPUs, summing to 5.9 min.", "Together these used 1.9 vCPU-hours."]}}